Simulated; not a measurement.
{"conductor": "NiAl (CsCl type)", "grain_boundary": "asymmetric 46.4° boundary (12 -11 5)/(16 -3 -5) (Σ29)", "series": ["Asymmetric high-angle grain boundaries in NiAl (CsCl type)", "The asymmetric 46.4° boundary (12 -11 5)/(16 -3 -5) (Σ29) in cubic conductors"], "method_of_the_energies": "Plane-wave PAW DFT in our DFT code, at 0 K, without vibrations or spin–orbit coupling. The periodic cell has 362 atoms, and two boundaries about 15 Å apart, which an inversion makes alike. r²SCAN relaxed its atoms (to 0.015 eV/Å, on a coarser mesh, and without the program's test for saddles) and its third vector. The energies are single points on a mesh of 16 k-points in the whole zone, in a single layer along the normal, with a Gaussian smearing of 0.15 eV extrapolated to none, and with the search for lower electronic states on. Those in PBEsol and RPBE are on r²SCAN's structures, scaled evenly to each method's own bulk volume. The plane waves fade out smoothly around 480 eV in r²SCAN, 450 eV in PBEsol and 450 eV in RPBE. The boundary's energy is the excess over the perfect crystal, on the same k-points in the plane, so that much of their error cancels.", "method_of_the_resistance": "Landauer transmission at zero bias between two semi-infinite perfect crystals, from plane-wave PAW DFT in our DFT code, in r²SCAN, PBEsol and LAK (the meta-GGA of Lebeda, Aschebrock and Kümmel), all on one structure. The junction's potential comes from a slab of 538 atoms, with about 15 Å or more of each crystal, k-points that span 38 Å or more, a Gaussian smearing of 0.1 eV and no search for lower electronic states. Each crystal's potential comes from a bulk run of its own. The plane waves fade out smoothly around 480 eV in r²SCAN, 360 eV in PBEsol and 570 eV in LAK. The conductance per area, G, is averaged over the electrons' energies at 300 K, with the atoms at rest, and is summed over 38 inequivalent k-points in r²SCAN, on a fixed mesh of 12×6. With G₁ and G₂ the perfect crystals' ballistic conductances, the specific resistance is 1/G − (1/G₁ + 1/G₂)/2, a formula that takes the arriving electrons' directions to be randomised. 1 fΩ m² is 10⁻¹⁵ Ω m². The junction is one boundary of the periodic cell, cut midway to the next on each side, and not relaxed again. The program's second, refined self-consistent run was left out.", "structure_found_by": "Learned potentials only proposed the structures. 4 independent searches, and one more from their best, made 9,790 trials on the learned NEP89 and PET-MAD-XS, many with annealing, that varied the grains' slide and the boundary's number of atoms, and exchanged unlike atoms, at the crystal's own composition. The learned PET-MAD ranked the best, and another learned potential annealed the lowest again. r²SCAN relaxed 18 candidates, and this is the lowest that ended soundly, as the relaxation's mesh ranked them. No larger repeat was tried, and the search kept the boundary to a layer about 10 Å thick.", "tests": "These tests began from our usual meshes, which have a single layer of k-points along the normal. We tested one randomly drawn high-angle boundary in each of nine conductors, in r²SCAN. Grains about 1.7 times as thick changed the energy by at most 3%. Outside MoSi2, they changed the resistance by 4% in Cu and by under 2% in the rest. In six, 18 Å of each crystal in place of 11, and a finer sum over k-points, each changed the resistance by under 1%. MoSi2's changed by 7% with a longer slab and by 2% with a finer sum. Searches twice as long, from other seeds, changed the energy by at most 1.9% for eight boundaries in elemental metals and eight in compounds, but two of their resistances by 5 and 9%. For one boundary each in CoAl, RhAl, IrAl, NiSi and NiSi2, 22 Å of each crystal in place of 15 changed the resistance by at most 0.4%, though a crystal's potential had strayed by up to 0.5 eV. On 15 ordered grain boundaries in 11 conductors, 25 Å of each crystal in the slab changed the resistance by at most 0.5%. As a second code, SIESTA with TBtrans repeated 21 of our smaller general boundaries and faults in PBEsol, on the same structures and by the same formula. Of those, 9 had guests, and all were drawn at random. Our DFT code's whole resistance differed from SIESTA's by a median 0.9%, and by at most 19%.", "lab_check": "We found no usable measurement of the resistance of a boundary or fault in such a compound. On elemental metals' clean boundaries this method missed its lab check, as in earlier studies, since real polycrystals resisted up to several times as much. These energies haven't been compared with measurements.", "geometry": {"chosen": "At random, from the boundaries with unlike planes on the two sides that fit a small periodic cell, are turned by over 15° and lie over 10° from a symmetric one, leaving out those near Σ3 to Σ11. It stands for a general boundary, but isn't a draw from a real film's.", "lower grain": {"plane": "(12 -11 5)", "along_x": "[-1 -2 -2]"}, "upper grain": {"plane": "(16 -3 -5)", "along_x": "[-1 -2 -2]"}, "disorientation_deg": 46.4, "that_smallest_equivalent_rotation's_axis_from_the_boundary's_normal_deg": 90, "sigma": 29, "largest_strain_of_either_grain_in_the_plane_percent": 0.0, "r²SCAN_lattice_constants_A": [2.864, 2.864, 2.864]}, "doubts": ["Some of these results are doubtful; see the notes after them."], "energy_J_m2": {"r²SCAN": 1.27, "PBEsol": 1.2, "RPBE": 1.05}, "resistance": {"r²SCAN": {"specific_resistance_fOhm_m2": 0.665, "conductance_per_fOhm_m2": 0.61, "perfect_crystal's_ballistic_conductance_per_fOhm_m2": {"lower grain": 1.05, "upper grain": 1.0}, "percent_of_channels_reflected": {"lower grain": 42.1, "upper grain": 39.0}, "percent_that_must_reflect_for_want_of_a_channel_at_the_same_wavevector_of_this_cell": {"lower grain": 8.0, "upper grain": 3.0}, "change_in_the_resistance_on_every_other_k_point_percent": 1.0}, "PBEsol": {"specific_resistance_fOhm_m2": 0.638, "conductance_per_fOhm_m2": 0.6217, "perfect_crystal's_ballistic_conductance_per_fOhm_m2": {"lower grain": 1.06, "upper grain": 1.01}, "percent_of_channels_reflected": {"lower grain": 41.2, "upper grain": 38.2}, "percent_that_must_reflect_for_want_of_a_channel_at_the_same_wavevector_of_this_cell": {"lower grain": 8.0, "upper grain": 3.0}, "change_in_the_resistance_on_every_other_k_point_percent": 1.2}, "LAK": {"specific_resistance_fOhm_m2": 0.707, "conductance_per_fOhm_m2": 0.5945, "perfect_crystal's_ballistic_conductance_per_fOhm_m2": {"lower grain": 1.05, "upper grain": 0.999}, "percent_of_channels_reflected": {"lower grain": 43.6, "upper grain": 40.5}, "percent_that_must_reflect_for_want_of_a_channel_at_the_same_wavevector_of_this_cell": {"lower grain": 8.0, "upper grain": 3.0}, "change_in_the_resistance_on_every_other_k_point_percent": 1.2}}, "its_range_across_methods_as_percent_of_their_mean": 10.3, "resistivity_that_one_such_boundary_across_a_line_every_10_nm_would_add_uOhm_cm": {"r²SCAN": 6.65, "PBEsol": 6.38, "LAK": 7.07}, "resistance_over_that_of_a_wall_that_scatters_every_electron_at_random": {"r²SCAN": 0.68, "PBEsol": 0.66, "LAK": 0.73}, "copper_by_the_same_methods": {"of": "the same boundary", "specific_resistance_fOhm_m2": {"r²SCAN": 0.18, "PBEsol": 0.18, "LAK": 0.185}, "this_one's_over_that": {"r²SCAN": 3.7, "PBEsol": 3.5, "LAK": 3.8}}, "another_form_of_this_boundary": {"about": "In r²SCAN, the highest form on which one of the searches ended, as the relaxation's mesh ranked them.", "energy_J_m2": 1.31, "specific_resistance_fOhm_m2": 0.638}, "the_boundary": {"about": "In r²SCAN, against the perfect crystal with as many atoms. An atom is disturbed if its dozen or so nearest neighbours lie, as a root mean square, over 0.25 Å from their places on either side, where one of the wrong element counts as missing.", "repeat's_area_A2": 139.7, "excess_volume_A3_per_A2": 0.26, "disturbed_atoms_per_nm2": 47.3, "thickness_of_their_layer_A": 7.1, "change_in_pairs_within_2.67_A_per_nm2": {"Al–Al": 5.0, "Al–Ni": -32.2, "Ni–Ni": 12.9}, "shortest_distances_A": {"Al–Al": {"here": 2.55, "in_the_bulk": 2.86}, "Al–Ni": {"here": 2.26, "in_the_bulk": 2.48}, "Ni–Ni": {"here": 2.39, "in_the_bulk": 2.86}}, "roomiest_hole's_distance_to_its_atoms_A": {"here": 2.05, "in_the_bulk": 1.6}}, "structure": {"repeat_in_the_plane_A": [[8.5913, 0.0, 0.0], [-3.8183, 16.256, 0.0]], "lower_crystal": {"fills_the_heights_below_A": -0.084, "vectors_A": [[-8.5913, 0.0, 0.0], [3.8183, -16.256, 0.0], [-2.8638, 2.8588, 0.1682]], "atoms_A": [["Ni", 0.477, 7.68, -0.504], ["Al", -1.909, 8.128, 0.0]]}, "atoms_between_A": [["Al", -1.909, 8.128, 0.0], ["Ni", 4.296, 0.0, 0.0], ["Al", 3.769, 10.982, 0.148], ["Al", 1.0, 13.866, 0.229], ["Ni", 1.373, 2.854, 0.255], ["Ni", 7.231, 5.723, 0.293], ["Ni", 4.268, 8.596, 0.532], ["Al", 1.879, 0.441, 0.562], ["Ni", 1.377, 11.425, 0.652], ["Al", 7.605, 3.297, 0.715], ["Ni", -1.373, 14.294, 0.762], ["Al", 4.841, 6.203, 0.791], ["Al", 1.875, 9.011, 1.061], ["Ni", 8.059, 0.898, 1.092], ["Al", -0.992, 11.865, 1.173], ["Ni", 5.22, 3.752, 1.198], ["Al", 4.811, 14.758, 1.283], ["Ni", 2.488, 6.614, 1.307], ["Ni", -0.522, 9.473, 1.59], ["Ni", 5.224, 12.315, 1.621], ["Al", 5.679, 1.337, 1.624], ["Al", 2.853, 4.195, 1.717], ["Ni", 2.441, 15.205, 1.739], ["Al", 0.067, 7.1, 1.817], ["Al", 5.692, 9.915, 2.073], ["Al", 2.845, 12.784, 2.091], ["Ni", 3.265, 1.812, 2.137], ["Ni", 0.487, 4.646, 2.183], ["Al", 0.003, 15.689, 2.324], ["Ni", 6.277, 7.565, 2.363], ["Ni", 3.278, 10.402, 2.495], ["Ni", 0.473, 13.264, 2.508], ["Al", 0.889, 2.232, 2.608], ["Al", 6.699, 5.115, 2.611], ["Al", 3.824, 8.016, 2.885], ["Ni", -2.411, 16.124, 2.934], ["Al", 0.907, 10.814, 3.028], ["Ni", 4.338, 5.582, 3.082], ["Ni", 7.109, 2.704, 3.098], ["Al", -1.938, 13.68, 3.103], ["Al", 7.573, 0.294, 3.472], ["Ni", 4.293, 14.077, 3.566], ["Al", 4.72, 3.098, 3.588], ["Ni", 1.436, 8.439, 3.601], ["Ni", -1.494, 11.205, 3.606], ["Al", 1.945, 6.043, 3.633], ["Al", 4.723, 11.688, 3.989], ["Al", 1.922, 14.625, 3.994], ["Ni", -0.426, 6.408, 4.028], ["Al", -0.899, 8.851, 4.061], ["Ni", 2.282, 3.558, 4.109], ["Ni", 5.199, 0.715, 4.245], ["Ni", 2.293, 12.219, 4.418], ["Ni", -0.56, 15.09, 4.539], ["Ni", 5.318, 9.338, 4.544], ["Al", 2.832, 1.195, 4.606], ["Al", 5.714, 6.99, 4.607], ["Al", -0.076, 4.009, 4.636], ["Al", -0.084, 12.732, 4.798], ["Ni", 6.116, 4.602, 4.854], ["Al", 2.961, 9.829, 4.903], ["Ni", 0.455, 1.621, 4.983], ["Al", -2.999, 15.488, 5.214], ["Ni", 3.341, 7.416, 5.214], ["Al", 3.754, 4.968, 5.356], ["Ni", -2.499, 13.031, 5.411], ["Ni", 0.681, 10.427, 5.472], ["Al", 6.724, 2.182, 5.501], ["Al", 3.659, 13.429, 5.84], ["Ni", 1.349, 5.459, 5.845], ["Ni", 4.427, 2.628, 6.023], ["Ni", 3.278, 16.038, 6.025], ["Al", -1.658, 10.647, 6.062], ["Ni", 1.248, 14.341, 6.135], ["Al", 0.932, 8.103, 6.205], ["Al", -1.016, 6.075, 6.233], ["Ni", 4.566, 11.019, 6.405], ["Al", 2.021, 2.994, 6.525], ["Ni", 5.135, 6.331, 6.771], ["Al", -1.122, 14.526, 6.781], ["Al", 4.498, 0.297, 6.891], ["Ni", 6.607, 4.126, 7.146], ["Ni", 1.823, 0.576, 7.174], ["Ni", -1.582, 8.287, 7.19], ["Al", 0.676, 12.349, 7.197], ["Ni", 5.066, 14.506, 7.349], ["Ni", -0.168, 2.268, 7.359], ["Al", 4.52, 8.601, 7.385], ["Al", 2.765, 6.483, 7.386], ["Al", 2.444, 10.435, 7.464], ["Ni", -1.8, 12.428, 7.791], ["Al", 4.387, 4.28, 7.838], ["Al", 2.622, 14.511, 7.987], ["Ni", 0.058, 10.192, 7.989], ["Ni", 0.391, 6.437, 8.019], ["Al", 6.157, 2.1, 8.176], ["Al", 4.415, 12.389, 8.368], ["Ni", 2.031, 4.385, 8.461], ["Ni", 3.735, 2.086, 8.537], ["Al", 8.252, 0.183, 8.548], ["Al", 6.498, 6.253, 8.632], ["Ni", 0.303, 14.295, 8.645], ["Ni", 2.095, 8.353, 8.698], ["Al", -2.275, 10.261, 8.737], ["Al", -0.324, 4.191, 8.899], ["Ni", 2.083, 12.293, 9.154], ["Al", -2.168, 14.353, 9.262], ["Ni", 4.104, 6.227, 9.3], ["Al", 1.473, 2.087, 9.313], ["Al", -0.322, 8.242, 9.358], ["Ni", 3.935, 10.193, 9.379], ["Ni", 5.776, 0.09, 9.382], ["Al", -0.329, 12.193, 9.713], ["Ni", 5.925, 4.118, 9.743], ["Al", 3.401, 0.066, 9.858], ["Ni", 4.063, 14.314, 9.895], ["Ni", 5.811, 8.211, 9.915], ["Al", 1.698, 6.212, 9.971], ["Ni", 7.722, 2.03, 10.098], ["Al", 1.56, 10.174, 10.185], ["Ni", -2.703, 12.15, 10.344], ["Al", 3.493, 4.046, 10.357], ["Ni", -0.678, 6.082, 10.559], ["Al", 1.653, 14.224, 10.604], ["Al", 3.509, 8.148, 10.703], ["Ni", 1.043, 0.001, 10.708], ["Al", 5.313, 1.999, 10.808], ["Ni", -0.832, 10.102, 10.826], ["Ni", 1.104, 3.992, 10.97], ["Al", 3.536, 12.116, 11.05], ["Ni", -0.736, 14.209, 11.181], ["Al", 5.491, 6.065, 11.234], ["Al", 3.457, 16.201, 11.353], ["Ni", 2.913, 1.915, 11.402], ["Ni", 1.112, 8.082, 11.409], ["Al", 5.387, 10.052, 11.501], ["Al", 7.34, 3.949, 11.688], ["Ni", 1.137, 12.078, 11.708], ["Al", -3.142, 14.1, 11.883], ["Ni", 3.12, 5.992, 11.903], ["Ni", 1.056, 16.159, 12.009], ["Al", -1.282, 8.008, 12.018], ["Al", 0.583, 1.894, 12.167], ["Ni", 3.001, 10.009, 12.238], ["Ni", 4.95, 3.913, 12.333], ["Al", -1.262, 12.031, 12.359], ["Ni", 3.08, 14.047, 12.553], ["Al", 0.696, 5.917, 12.561], ["Al", -1.304, 16.088, 12.687], ["Ni", 4.947, 7.955, 12.742], ["Ni", 6.781, 1.84, 12.848], ["Al", 0.619, 9.965, 12.888], ["Al", 2.545, 3.833, 13.004], ["Ni", 4.958, 11.96, 13.028], ["Al", 0.654, 14.006, 13.207], ["Ni", 6.903, 5.877, 13.208], ["Ni", -3.683, 16.017, 13.382], ["Al", 2.568, 7.887, 13.41], ["Al", 4.4, 1.791, 13.501], ["Ni", -1.772, 9.901, 13.548], ["Ni", 0.167, 3.794, 13.691], ["Al", 2.561, 11.92, 13.727], ["Ni", -1.723, 13.942, 13.874], ["Al", 4.501, 5.809, 13.904], ["Al", 2.525, 15.967, 14.029], ["Ni", 0.177, 7.829, 14.05], ["Ni", 2.019, 1.729, 14.207], ["Al", 4.458, 9.848, 14.241], ["Ni", 0.169, 11.879, 14.363], ["Al", 6.36, 3.748, 14.373], ["Ni", 2.111, 5.74, 14.552], ["Al", 4.475, 13.873, 14.56], ["Ni", 0.148, 15.913, 14.688], ["Al", 6.396, 7.773, 14.743], ["Al", -0.35, 1.677, 14.877], ["Ni", 2.07, 9.795, 14.925], ["Ni", 3.965, 3.681, 15.029], ["Al", -2.221, 11.808, 15.06], ["Ni", 2.073, 13.832, 15.214], ["Al", -0.295, 5.7, 15.234], ["Al", -2.226, 15.846, 15.392], ["Ni", 4.021, 7.709, 15.421]], "upper_crystal": {"fills_the_heights_above_A": 15.478, "vectors_A": [[8.5913, 0.0, 0.0], [-3.8183, 16.256, 0.0], [1.9092, -6.11, 0.1682]], "atoms_A": [["Ni", -2.702, 1.61, 15.562], ["Al", -5.089, 1.554, 16.235]]}}, "notes_on_the_results": {"doubts": ["In r²SCAN and PBEsol: a crystal's potential in the slab strays from its bulk's by over 0.15 eV somewhere, so the slab may be too short."]}, "run_times": ["r²SCAN relaxation of the bulk, in our DFT code (2 atoms): 6 s on 16 vCPUs (AMD EPYC).", "search for the boundary's low forms, on the learned potentials NEP89, PET-MAD-XS and PET-MAD, 5 runs: 8,754 to 8,832 s each on 32 vCPUs (AMD EPYC).", "anneals by molecular dynamics, and relaxations with a learned potential, and not DFT, 3 runs (356 to 366 atoms): 717 to 815 s each on one shared H100.", "r²SCAN relaxation of a form of the boundary, in our DFT code, 18 runs (354 to 384 atoms): 15 to 25 s each on one H100.", "r²SCAN single points of the grains' perfect crystals, in our DFT code, 2 runs (2 atoms): 8 to 26 s each on one H100.", "r²SCAN single point of the bicrystal, in our DFT code, 2 runs (362 to 366 atoms): 81 to 87 s each on one H100.", "PBEsol relaxation of the bulk, in our DFT code (2 atoms): 6 s on 16 vCPUs (AMD EPYC).", "PBEsol single point of the bicrystal, in our DFT code (362 atoms): 39 s on one H100.", "PBEsol single points of the grains' perfect crystals, in our DFT code (2 atoms): 21 s on one H100.", "RPBE relaxation of the bulk, in our DFT code (2 atoms): 6 s on 16 vCPUs (AMD EPYC).", "RPBE single point of the bicrystal, in our DFT code (362 atoms): 43 s on one H100.", "RPBE single points of the grains' perfect crystals, in our DFT code (2 atoms): 21 s on one H100.", "r²SCAN transmission in our DFT code, 2 runs (538 to 540 atoms): 634 to 644 s each on one H100.", "PBEsol transmission in our DFT code (538 atoms): 314 s on one H100.", "LAK transmission in our DFT code (538 atoms): 954 s on one H100."]}